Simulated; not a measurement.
{"formula": "CsBe2(BO3)F2", "space_group": "R32", "property": "elastic stiffness", "method": {"name": "r²SCAN, from the stresses under strains of about 1% with the atoms relaxed, at 0 K", "program": "dft", "known_error": "In our tests of r²SCAN on semiconductors and insulators without moments, the bulk modulus was typically 6% from the measured one (167 crystals), and the shear modulus 4%, mostly too high (57)."}, "notes": ["The constants are the independent ones, in Voigt's notation, with x along a and y in the plane of a and b.", "The first three moduli are a polycrystal's, as Hill's means of Reuss's and Voigt's bounds, and they give the sound speeds and the Debye temperature. The hydrostatic bulk modulus is a single crystal's, in the limit of zero pressure. The minimum conductivity is Cahill's estimate of what vibrations alone would carry in the same solid fully disordered, at high temperature, and isn't the crystal's.", "An elastically stable crystal can still have unstable vibrations.", "The remaining notes are on the crystal's structure and ground state.", "The gap in r²SCAN is typically 20 to 30% too narrow, by our tests."], "caution": "Some of these results are doubtful; see the notes after them.", "structure": {"cell": {"a": 4.459, "c": 21.36}, "sites": [["Cs", "3a", 0, 0, 0], ["Be", "6c", 0, 0, 0.1925], ["B", "3b", 0, 0, 0.5], ["O", "9e", 0.3079, 0, 0.5], ["F", "6c", 0, 0, 0.2642]], "relaxed_in": "r²SCAN", "starting_structure": "a measured one from the Crystallography Open Database"}, "values": {"bulk_modulus_GPa": 58.9, "shear_modulus_GPa": 37.3, "young_modulus_GPa": 92.4, "poisson_ratio": 0.24, "elastically_stable": true, "elastic_constants_GPa": {"C11": 206, "C12": 58.8, "C13": 26.7, "C33": 44.8, "C44": 21.0, "C14": 10.4}, "density_g_per_cm3": 3.36, "hydrostatic_bulk_modulus_GPa": 42.2, "bulk_modulus_bounds_GPa": [42.2, 75.7], "shear_modulus_bounds_GPa": [28.5, 46.1], "universal_anisotropy_index": 3.9, "bulk_over_shear_modulus": 1.58, "young_moduli_along_x_y_z_GPa": [172, 172, 39.4], "linear_compressibilities_along_x_y_z_per_TPa": [1.73, 1.73, 20.3], "longitudinal_sound_speed_km_per_s": 5.69, "transverse_sound_speed_km_per_s": 3.33, "mean_sound_speed_km_per_s": 3.7, "debye_temperature_K": 461, "minimum_lattice_thermal_conductivity_W_per_m_K": 1.2}, "ground_state": {"method": "r²SCAN", "program": "dft", "energy_above_hull_meV_per_atom": 0, "magnetic_order": "none"}, "notes_on_the_results": {"notes": ["The crystal is so anisotropic that its polycrystal's moduli are only a rough guide."]}, "run_times": {"this_property": ["r²SCAN relaxation in a fixed cell for the elastic constants, 4 runs (9 atoms, 196 k-points): from 9 s (5 steps) to 15 s (6 steps) on 16 vCPUs (AMD EPYC), summing to 47 s.", "r²SCAN relaxation in a fixed cell for the elastic constants (9 atoms, 196 k-points, 1 step): 9 s on 4 vCPUs (AMD EPYC).", "Together these used 13 vCPU-minutes."]}}